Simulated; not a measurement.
{"series": "Hyperfine couplings: oxygen vacancies in amorphous InGaZnO₄ (cooled at 270 K/ps)", "what_changes": "the site", "about": "These values are gathered from the members' own records, and the series may have further members that aren't given here. A pair of members is compared in the methods that have both. The methods disagree on it if two put it in opposite orders, each by more than any stated margin, and it's otherwise too close to tell if one is within that margin. Signs are counted likewise. A percentage is null where the mean size is within the margin. Agreement between methods doesn't show that they're right.", "quantities": [{"quantity": "the standard deviation of the whole ESR pattern at charge +1, in mT", "methods_and_checks": ["Plane-wave PAW DFT in VASP 6.6.1, with the potentials In_d, Ga_d_GW, Zn, O and H, at 450 eV, in a periodic amorphous cell of about 72 metal atoms, made self-consistent at the one k-point (¼, ¼, ¼). Each run begins with a rough one in PBEsol, which in a charged cell gives a BRMIX warning, as it starts from neutral atoms. Every run is a single point at a structure that r²SCAN relaxed in our DFT code, in a cell that a learned potential had quenched. A defect's structure is a minimum from a search about one site. It needn't be the lowest there, nor its charge the stable one. The cell has one defect for about 100 O, and a uniform background cancels any charge. Its O are matched to the perfect film's by the least movement, which also names any vacant site, and a distance from the defect is from the nearest of that site and its H. r²SCAN and LAK are meta-GGAs, and HSE06 is a screened hybrid. A hyperfine coupling, as ESR or ENDOR sees it, is between the cell's one unpaired electron and a nucleus, with the atoms at rest, scalar relativity and no spin–orbit coupling. It has an isotropic (Fermi contact) part and a dipolar one, and its principal values include both. The core's polarisation is included for O, and left out for the metals. The nuclear g-factors are 5.586 for ¹H, −0.758 for ¹⁷O, 1.231 for ¹¹⁵In, 1.344 for ⁶⁹Ga and 0.350 for ⁶⁷Zn, from PySCF's table. An atom's spin is that within its own sphere, so the atoms' spins add up to less than one, and H's small sphere holds only about 37% of a neutral H atom's. The spread is the share of the atoms over which the spin lies, by the participation ratio of their spins' sizes. The pattern's standard deviation is that in field of all the ESR lines together, resolved splittings included, from the couplings of all the cell's In, Ga and H, taken as those isotopes, over all directions, at a g of 2 and in a much greater field. It isn't one line's width, and where one nucleus gives most of it, ESR may see separate lines. In, Ga and Zn count as bonded to O within 2.65, 2.35 and 2.5 Å, and to H within 2.45, 2.2 and 2.25, and H to O within 1.3. Such a form is almost never the stable one, and many sites have none. Of about 2,100, 99% lay over the mean of the two neighbouring charges in HSE06, and a neutral H atom by 1.7 to 3.2 eV. In eight small radicals in r²SCAN, each element's largest principal values were on average within 3% of those of PySCF with all electrons. In another, whose spin lies in a p orbital of O, r²SCAN's isotropic part there was 50% too large, and HSE06's 4%. At a Zn with spin in its d shell, the core's term that is left out can exceed the isotropic coupling. In six defects' cells in r²SCAN, four k-points moved the largest isotropic coupling by at most 3%, though in three the gap closed, so a larger cell, which wasn't tried, might not hold the electron so. LAK's and HSE06's values are at r²SCAN's structure, and would differ at their own. No second code has repeated a film. Against the largest principal values at ten nuclei, of interstitial Zn in ZnSe, H in CaF₂, muonium in MgO and the radicals ZnH, GaO and InO, HSE06's median miss was 5%, with eight within 30%, which passes our bars of 15% and three quarters. r²SCAN's was 5%, and LAK's 6%. But the only Ga and In among them, in GaO and InO, were 46 and 68% too small in HSE06, 30 and 44% in r²SCAN, and 10 and 12% in LAK. We found no measured coupling of a vacancy, or in a film."], "members": [{"member": "cell 1, site 118", "note": "Its form is shallow in r²SCAN, and may ionise in a larger cell. Its form lies over another that a wider search found at its site.", "r²SCAN": 177.3, "LAK": 161.2, "HSE06": 196.6}, {"member": "cell 1, site 118, from a later search", "note": "Its form is shallow in r²SCAN, and may ionise in a larger cell.", "r²SCAN": 179.5, "LAK": 164.3, "HSE06": 201.5}, {"member": "cell 1, site 158", "r²SCAN": 305.1, "LAK": 302.8, "HSE06": 326.9}, {"member": "cell 1, site 88", "r²SCAN": 95.8, "LAK": 95.0, "HSE06": 98.1}, {"member": "cell 2, site 133", "note": "Its form relaxes to another structure in HSE06, and ionises.", "r²SCAN": 67.5, "LAK": 66.0, "HSE06": 68.9}, {"member": "cell 2, site 146", "r²SCAN": 91.3, "LAK": 91.0, "HSE06": 92.1}, {"member": "cell 2, site 153", "note": "Its form lies over another that a wider search found at its site. Its form relaxes to another structure in HSE06.", "r²SCAN": 66.9, "LAK": 69.4, "HSE06": 69.7}, {"member": "cell 2, site 153, from a later search", "note": "Its form is shallow in r²SCAN, and may ionise in a larger cell.", "r²SCAN": 45.2, "LAK": 43.4, "HSE06": 45.6}, {"member": "cell 3, site 101", "note": "Its form relaxes to another structure in HSE06.", "r²SCAN": 342.7, "LAK": 328.7, "HSE06": 365.8}, {"member": "cell 3, site 121", "r²SCAN": 164.1, "LAK": 148.8, "HSE06": 173.7}, {"member": "cell 3, site 167", "note": "Its form is shallow in r²SCAN, and may ionise in a larger cell.", "r²SCAN": 235.9, "LAK": 229.8, "HSE06": 264.2}, {"member": "cell 3, site 91", "r²SCAN": 50.3, "LAK": 50.6, "HSE06": 49.1}, {"member": "cell 4, site 121", "r²SCAN": 44.0, "LAK": 43.4, "HSE06": 45.7}, {"member": "cell 4, site 136", "note": "Its form is shallow in r²SCAN, and may ionise in a larger cell.", "r²SCAN": 394.3, "LAK": 410.5, "HSE06": 436.7}, {"member": "cell 4, site 79", "r²SCAN": 90.8, "LAK": 83.8, "HSE06": 93.5}, {"member": "cell 5, site 112", "r²SCAN": 448.5, "LAK": 461.8, "HSE06": 479.2}, {"member": "cell 5, site 114", "r²SCAN": 79.3, "LAK": 81.9, "HSE06": 80.2}, {"member": "cell 5, site 145", "r²SCAN": 109.6, "LAK": 105.3, "HSE06": 112.5}, {"member": "cell 6, site 118", "note": "Its form is shallow in r²SCAN, and may ionise in a larger cell.", "r²SCAN": 126.6, "LAK": 131.1, "HSE06": 131.2}, {"member": "cell 6, site 136", "r²SCAN": 58.4, "LAK": 58.8, "HSE06": 60.0}, {"member": "cell 7, site 145", "note": "Its form is shallow in r²SCAN, and may ionise in a larger cell.", "r²SCAN": 463.2, "LAK": 475.5, "HSE06": 498.1}, {"member": "cell 8, site 107", "r²SCAN": 11.6, "LAK": 7.8, "HSE06": 9.4}, {"member": "cell 8, site 125", "note": "Its form lies over another that a wider search found at its site.", "r²SCAN": 215.0, "LAK": 216.3, "HSE06": 234.6}, {"member": "cell 8, site 125, from a later search", "note": "Its form is shallow in r²SCAN, and may ionise in a larger cell.", "r²SCAN": 342.3, "LAK": 345.1, "HSE06": 373.0}, {"member": "cell 8, site 81", "note": "Its form lies over another that a wider search found at its site.", "r²SCAN": 235.3, "LAK": 235.3, "HSE06": 247.7}, {"member": "cell 8, site 81, from a later search", "note": "Its form is shallow in r²SCAN, and may ionise in a larger cell.", "r²SCAN": 524.8, "LAK": 539.7, "HSE06": 576.0}], "agreement": {"margin": 1.0, "all methods": {"on_each_member's_sign": {"agree": 26, "disagree": 0}, "on_each_pair's_order": {"agree": 320, "disagree": 2, "too_close_to_tell": 3}}, "LAK against r²SCAN": {"on_each_member's_sign": {"agree": 26, "disagree": 0}, "on_each_pair's_order": {"agree": 320, "disagree": 0, "too_close_to_tell": 5}, "mean_difference": -0.692, "mean_absolute_difference_as_percent_of_the_mean_size": 3.2, "mean_absolute_difference_in_changes_between_members_as_percent_of_their_mean_size": 5.8}, "HSE06 against r²SCAN": {"on_each_member's_sign": {"agree": 26, "disagree": 0}, "on_each_pair's_order": {"agree": 320, "disagree": 0, "too_close_to_tell": 5}, "mean_difference": 14.0, "mean_absolute_difference_as_percent_of_the_mean_size": 7.5, "mean_absolute_difference_in_changes_between_members_as_percent_of_their_mean_size": 10.1}}}, {"quantity": "¹¹⁵In's isotropic coupling at the metal with the most spin at charge +1, in MHz", "methods_and_checks": ["Plane-wave PAW DFT in VASP 6.6.1, with the potentials In_d, Ga_d_GW, Zn, O and H, at 450 eV, in a periodic amorphous cell of about 72 metal atoms, made self-consistent at the one k-point (¼, ¼, ¼). Each run begins with a rough one in PBEsol, which in a charged cell gives a BRMIX warning, as it starts from neutral atoms. Every run is a single point at a structure that r²SCAN relaxed in our DFT code, in a cell that a learned potential had quenched. A defect's structure is a minimum from a search about one site. It needn't be the lowest there, nor its charge the stable one. The cell has one defect for about 100 O, and a uniform background cancels any charge. Its O are matched to the perfect film's by the least movement, which also names any vacant site, and a distance from the defect is from the nearest of that site and its H. r²SCAN and LAK are meta-GGAs, and HSE06 is a screened hybrid. A hyperfine coupling, as ESR or ENDOR sees it, is between the cell's one unpaired electron and a nucleus, with the atoms at rest, scalar relativity and no spin–orbit coupling. It has an isotropic (Fermi contact) part and a dipolar one, and its principal values include both. The core's polarisation is included for O, and left out for the metals. The nuclear g-factors are 5.586 for ¹H, −0.758 for ¹⁷O, 1.231 for ¹¹⁵In, 1.344 for ⁶⁹Ga and 0.350 for ⁶⁷Zn, from PySCF's table. An atom's spin is that within its own sphere, so the atoms' spins add up to less than one, and H's small sphere holds only about 37% of a neutral H atom's. The spread is the share of the atoms over which the spin lies, by the participation ratio of their spins' sizes. The pattern's standard deviation is that in field of all the ESR lines together, resolved splittings included, from the couplings of all the cell's In, Ga and H, taken as those isotopes, over all directions, at a g of 2 and in a much greater field. It isn't one line's width, and where one nucleus gives most of it, ESR may see separate lines. In, Ga and Zn count as bonded to O within 2.65, 2.35 and 2.5 Å, and to H within 2.45, 2.2 and 2.25, and H to O within 1.3. Such a form is almost never the stable one, and many sites have none. Of about 2,100, 99% lay over the mean of the two neighbouring charges in HSE06, and a neutral H atom by 1.7 to 3.2 eV. In eight small radicals in r²SCAN, each element's largest principal values were on average within 3% of those of PySCF with all electrons. In another, whose spin lies in a p orbital of O, r²SCAN's isotropic part there was 50% too large, and HSE06's 4%. At a Zn with spin in its d shell, the core's term that is left out can exceed the isotropic coupling. In six defects' cells in r²SCAN, four k-points moved the largest isotropic coupling by at most 3%, though in three the gap closed, so a larger cell, which wasn't tried, might not hold the electron so. LAK's and HSE06's values are at r²SCAN's structure, and would differ at their own. No second code has repeated a film. Against the largest principal values at ten nuclei, of interstitial Zn in ZnSe, H in CaF₂, muonium in MgO and the radicals ZnH, GaO and InO, HSE06's median miss was 5%, with eight within 30%, which passes our bars of 15% and three quarters. r²SCAN's was 5%, and LAK's 6%. But the only Ga and In among them, in GaO and InO, were 46 and 68% too small in HSE06, 30 and 44% in r²SCAN, and 10 and 12% in LAK. We found no measured coupling of a vacancy, or in a film."], "members": [{"member": "cell 1, site 118, In 17 (4 O)", "note": "Its form is shallow in r²SCAN, and may ionise in a larger cell. Its form lies over another that a wider search found at its site.", "r²SCAN": 1480.0, "LAK": 1381.0, "HSE06": 1662.0}, {"member": "cell 1, site 118, from a later search, In 17 (4 O)", "note": "Its form is shallow in r²SCAN, and may ionise in a larger cell.", "r²SCAN": 1457.0, "LAK": 1373.0, "HSE06": 1659.0}, {"member": "cell 1, site 158, In 3 (4 O)", "r²SCAN": 2971.0, "LAK": 2949.0, "HSE06": 3183.0}, {"member": "cell 3, site 101, In 9 (4 O)", "note": "Its form relaxes to another structure in HSE06.", "r²SCAN": 3143.0, "LAK": 3016.0, "HSE06": 3365.0}, {"member": "cell 3, site 121, In 2 (4 O)", "r²SCAN": 1565.0, "LAK": 1428.0, "HSE06": 1656.0}, {"member": "cell 3, site 167, In 7 (5 O)", "note": "Its form is shallow in r²SCAN, and may ionise in a larger cell.", "r²SCAN": 2265.0, "LAK": 2218.0, "HSE06": 2551.0}, {"member": "cell 4, site 136, In 18 (4 O)", "note": "Its form is shallow in r²SCAN, and may ionise in a larger cell.", "r²SCAN": 3836.0, "LAK": 3996.0, "HSE06": 4252.0}, {"member": "cell 5, site 112, In 13 (4 O)", "r²SCAN": 4358.0, "LAK": 4492.0, "HSE06": 4660.0}, {"member": "cell 7, site 145, In 6 (4 O)", "note": "Its form is shallow in r²SCAN, and may ionise in a larger cell.", "r²SCAN": 4506.0, "LAK": 4628.0, "HSE06": 4848.0}, {"member": "cell 8, site 125, In 20 (3 O)", "note": "Its form lies over another that a wider search found at its site.", "r²SCAN": 2092.0, "LAK": 2104.0, "HSE06": 2283.0}, {"member": "cell 8, site 125, from a later search, In 20 (4 O)", "note": "Its form is shallow in r²SCAN, and may ionise in a larger cell.", "r²SCAN": 3331.0, "LAK": 3359.0, "HSE06": 3631.0}, {"member": "cell 8, site 81, In 1 (5 O)", "note": "Its form lies over another that a wider search found at its site.", "r²SCAN": 1982.0, "LAK": 2049.0, "HSE06": 2098.0}, {"member": "cell 8, site 81, from a later search, In 1 (5 O)", "note": "Its form is shallow in r²SCAN, and may ionise in a larger cell.", "r²SCAN": 5102.0, "LAK": 5251.0, "HSE06": 5603.0}], "agreement": {"margin": 10.0, "all methods": {"on_each_member's_sign": {"agree": 13, "disagree": 0}, "on_each_pair's_order": {"agree": 75, "disagree": 0, "too_close_to_tell": 3}}, "LAK against r²SCAN": {"on_each_member's_sign": {"agree": 13, "disagree": 0}, "on_each_pair's_order": {"agree": 77, "disagree": 0, "too_close_to_tell": 1}, "mean_difference": 12.0, "mean_absolute_difference_as_percent_of_the_mean_size": 3.1, "mean_absolute_difference_in_changes_between_members_as_percent_of_their_mean_size": 8.7}, "HSE06 against r²SCAN": {"on_each_member's_sign": {"agree": 13, "disagree": 0}, "on_each_pair's_order": {"agree": 75, "disagree": 0, "too_close_to_tell": 3}, "mean_difference": 259.0, "mean_absolute_difference_as_percent_of_the_mean_size": 8.8, "mean_absolute_difference_in_changes_between_members_as_percent_of_their_mean_size": 9.1}}}, {"quantity": "⁶⁹Ga's isotropic coupling at the metal with the most spin at charge +1, in MHz", "methods_and_checks": ["Plane-wave PAW DFT in VASP 6.6.1, with the potentials In_d, Ga_d_GW, Zn, O and H, at 450 eV, in a periodic amorphous cell of about 72 metal atoms, made self-consistent at the one k-point (¼, ¼, ¼). Each run begins with a rough one in PBEsol, which in a charged cell gives a BRMIX warning, as it starts from neutral atoms. Every run is a single point at a structure that r²SCAN relaxed in our DFT code, in a cell that a learned potential had quenched. A defect's structure is a minimum from a search about one site. It needn't be the lowest there, nor its charge the stable one. The cell has one defect for about 100 O, and a uniform background cancels any charge. Its O are matched to the perfect film's by the least movement, which also names any vacant site, and a distance from the defect is from the nearest of that site and its H. r²SCAN and LAK are meta-GGAs, and HSE06 is a screened hybrid. A hyperfine coupling, as ESR or ENDOR sees it, is between the cell's one unpaired electron and a nucleus, with the atoms at rest, scalar relativity and no spin–orbit coupling. It has an isotropic (Fermi contact) part and a dipolar one, and its principal values include both. The core's polarisation is included for O, and left out for the metals. The nuclear g-factors are 5.586 for ¹H, −0.758 for ¹⁷O, 1.231 for ¹¹⁵In, 1.344 for ⁶⁹Ga and 0.350 for ⁶⁷Zn, from PySCF's table. An atom's spin is that within its own sphere, so the atoms' spins add up to less than one, and H's small sphere holds only about 37% of a neutral H atom's. The spread is the share of the atoms over which the spin lies, by the participation ratio of their spins' sizes. The pattern's standard deviation is that in field of all the ESR lines together, resolved splittings included, from the couplings of all the cell's In, Ga and H, taken as those isotopes, over all directions, at a g of 2 and in a much greater field. It isn't one line's width, and where one nucleus gives most of it, ESR may see separate lines. In, Ga and Zn count as bonded to O within 2.65, 2.35 and 2.5 Å, and to H within 2.45, 2.2 and 2.25, and H to O within 1.3. Such a form is almost never the stable one, and many sites have none. Of about 2,100, 99% lay over the mean of the two neighbouring charges in HSE06, and a neutral H atom by 1.7 to 3.2 eV. In eight small radicals in r²SCAN, each element's largest principal values were on average within 3% of those of PySCF with all electrons. In another, whose spin lies in a p orbital of O, r²SCAN's isotropic part there was 50% too large, and HSE06's 4%. At a Zn with spin in its d shell, the core's term that is left out can exceed the isotropic coupling. In six defects' cells in r²SCAN, four k-points moved the largest isotropic coupling by at most 3%, though in three the gap closed, so a larger cell, which wasn't tried, might not hold the electron so. LAK's and HSE06's values are at r²SCAN's structure, and would differ at their own. No second code has repeated a film. Against the largest principal values at ten nuclei, of interstitial Zn in ZnSe, H in CaF₂, muonium in MgO and the radicals ZnH, GaO and InO, HSE06's median miss was 5%, with eight within 30%, which passes our bars of 15% and three quarters. r²SCAN's was 5%, and LAK's 6%. But the only Ga and In among them, in GaO and InO, were 46 and 68% too small in HSE06, 30 and 44% in r²SCAN, and 10 and 12% in LAK. We found no measured coupling of a vacancy, or in a film."], "members": [{"member": "cell 1, site 88, Ga 41 (3 O)", "r²SCAN": 2168.0, "LAK": 2227.0, "HSE06": 2190.0}, {"member": "cell 2, site 133, Ga 46 (3 O)", "note": "Its form relaxes to another structure in HSE06, and ionises.", "r²SCAN": 1459.0, "LAK": 1523.0, "HSE06": 1501.0}, {"member": "cell 2, site 146, Ga 26 (3 O)", "r²SCAN": 2061.0, "LAK": 2145.0, "HSE06": 2072.0}, {"member": "cell 2, site 153, Ga 37 (3 O)", "note": "Its form lies over another that a wider search found at its site. Its form relaxes to another structure in HSE06.", "r²SCAN": 1669.0, "LAK": 1733.0, "HSE06": 1739.0}, {"member": "cell 2, site 153, from a later search, Ga 37 (3 O)", "note": "Its form is shallow in r²SCAN, and may ionise in a larger cell.", "r²SCAN": 1016.0, "LAK": 1025.0, "HSE06": 1046.0}, {"member": "cell 3, site 91, Ga 25 (3 O)", "r²SCAN": 910.0, "LAK": 913.0, "HSE06": 884.0}, {"member": "cell 4, site 121, Ga 39 (3 O)", "r²SCAN": 1042.0, "LAK": 1052.0, "HSE06": 1091.0}, {"member": "cell 4, site 79, Ga 26 (3 O)", "r²SCAN": 1424.0, "LAK": 1421.0, "HSE06": 1393.0}, {"member": "cell 5, site 114, Ga 47 (3 O)", "r²SCAN": 1960.0, "LAK": 2034.0, "HSE06": 1991.0}, {"member": "cell 5, site 145, Ga 29 (4 O)", "r²SCAN": 909.0, "LAK": 914.0, "HSE06": 872.0}, {"member": "cell 6, site 118, Ga 27 (3 O)", "note": "Its form is shallow in r²SCAN, and may ionise in a larger cell.", "r²SCAN": 2917.0, "LAK": 3119.0, "HSE06": 3028.0}, {"member": "cell 6, site 136, Ga 40 (3 O)", "r²SCAN": 1240.0, "LAK": 1266.0, "HSE06": 1282.0}], "agreement": {"margin": 10.0, "all methods": {"on_each_member's_sign": {"agree": 12, "disagree": 0}, "on_each_pair's_order": {"agree": 65, "disagree": 0, "too_close_to_tell": 1}}, "LAK against r²SCAN": {"on_each_member's_sign": {"agree": 12, "disagree": 0}, "on_each_pair's_order": {"agree": 65, "disagree": 0, "too_close_to_tell": 1}, "mean_difference": 49.8, "mean_absolute_difference_as_percent_of_the_mean_size": 3.2, "mean_absolute_difference_in_changes_between_members_as_percent_of_their_mean_size": 8.4}, "HSE06 against r²SCAN": {"on_each_member's_sign": {"agree": 12, "disagree": 0}, "on_each_pair's_order": {"agree": 65, "disagree": 0, "too_close_to_tell": 1}, "mean_difference": 26.2, "mean_absolute_difference_as_percent_of_the_mean_size": 2.7, "mean_absolute_difference_in_changes_between_members_as_percent_of_their_mean_size": 7.0}}}]}